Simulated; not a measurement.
{"formula": "C10H18O4", "space_group": "P-1", "property": "band gap", "method": {"name": "HSE06, without phonons or spin–orbit coupling, but for the values that name the coupling", "program": "dft", "known_error": "In our tests on crystals of molecules or rare-gas atoms, HSE06's gap was 2 to 4.6 eV narrower than our G₀W₀'s and 3.8 narrower than one measured band gap, though 0.3 above one edge of absorption."}, "notes": ["Coordinates of k are in the reciprocal axes of the conventional cell."], "values": {"band_gap_eV": 4.95, "gap_type": "indirect", "valence_top_at": "zone-boundary point k = (0, 0.5, 0)", "conduction_bottom_at": "zone-boundary point k = (0, 0, 0.5)", "least_direct_gap_eV": 5.15, "least_direct_gap_at": "zone-boundary point k = (0, 0.5, 0.5)", "band_gap_with_spin_orbit_eV": 4.95}, "structure": {"cell": {"a": 4.265, "b": 4.506, "c": 13.948, "alpha": 80.44, "beta": 81.41, "gamma": 79.17}, "sites": [["C", "2i", 0.0365, 0.3544, 0.1731], ["C", "2i", 0.0591, 0.8783, 0.7402], ["C", "2i", 0.1038, 0.6014, 0.5158], ["C", "2i", 0.233, 0.2019, 0.0887], ["C", "2i", 0.2635, 0.744, 0.6549], ["H", "2i", 0.1027, 0.0443, 0.0655], ["H", "2i", 0.1535, 0.9726, 0.2862], ["H", "2i", 0.1815, 0.5004, 0.8518], ["H", "2i", 0.1733, 0.5066, 0.1965], ["H", "2i", 0.1989, 0.0279, 0.7638], ["H", "2i", 0.2895, 0.3685, 0.0251], ["H", "2i", 0.3463, 0.9193, 0.5986], ["H", "2i", 0.4604, 0.0693, 0.1103], ["H", "2i", 0.4724, 0.5804, 0.6772], ["O", "2i", 0.0755, 0.5722, 0.6123], ["O", "2i", 0.2649, 0.7603, 0.4582]], "relaxed_in": "r²SCAN+rVV10", "starting_structure": "a measured one from the Crystallography Open Database"}, "ground_state": {"method": "r²SCAN+rVV10", "program": "dft", "energy_above_hull_meV_per_atom": 134, "band_gap_eV": 3.56, "magnetic_order": "none"}, "notes_on_the_results": {"notes": ["Spin–orbit coupling doesn't change the gap in r²SCAN on this structure, and so is taken not to change HSE06's.", "The remaining notes are on the crystal's structure and ground state.", "Its volume ends 5% smaller than in the measured structure from which it began. The calculation leaves out thermal and zero-point expansion."]}, "run_times": {"this_property": ["HSE06 single point with band energies (32 atoms, 24 k-points, bands at 6 k-points): 8 s on 16 vCPUs (AMD EPYC).", "r²SCAN single point, 2 runs (32 atoms): 3 s (40 k-points) and 5 s (160 k-points) on 16 vCPUs (AMD EPYC).", "r²SCAN single point with band energies, 2 runs (32 atoms, 40 k-points): 5 s (bands at 142 k-points) and 9 s (bands at 58 k-points) on 16 vCPUs.", "r²SCAN+SOC single point with band energies (32 atoms, 40 k-points, with a search for the band edges over many further k-points): 15 s on 16 vCPUs (Intel Xeon).", "Together these used 12 vCPU-minutes.", "Of these, the runs added for a study of the band edges with spin–orbit coupling (methods run: r²SCAN, r²SCAN+SOC) used 9.9 vCPU-minutes.", "A calculation may also rest on runs that weren't added for it."]}}